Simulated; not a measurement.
{"formula": "Na6Si2S7", "space_group": "C2/c", "property": "spin–orbit splittings at the band edges", "method": {"name": "r²SCAN with spin–orbit coupling", "program": "dft", "known_error": "In our tests on 11 semiconductors with no atom heavier than tellurium, r²SCAN's split-off energies were typically 5% under the measured ones (in Carrier and Wei, arXiv:cond-mat/0403409), while its gaps are usually too narrow, and its spin splittings have had only one test against measurement (Sakano et al., arXiv:1205.3005)."}, "notes": ["The bands, and so the gap, were made self-consistent with spin–orbit coupling, with no atom moved.", "The crystal has an inversion, which with time reversal keeps every level twofold, so no band's spins are split.", "Coordinates of k are in the reciprocal axes of the conventional cell.", "The remaining notes are on the crystal's structure and ground state.", "The gap in r²SCAN is typically 20 to 30% too narrow, by our tests."], "values": {"r²SCAN_gap_without_the_coupling_eV": 3.78, "r²SCAN_gap_with_the_coupling_eV": 3.78, "valence_top_at": "zone-boundary point k = (0, 1, 0)", "conduction_bottom_at": "Γ", "valence_spin_splitting_meV": 0, "valence_spin_splitting_coefficient_α_eV_Å": 0, "conduction_spin_splitting_meV": 0, "conduction_spin_splitting_coefficient_α_eV_Å": 0}, "structure": {"cell": {"a": 9.025, "b": 10.31, "c": 14.923, "beta": 105.24}, "sites": [["Na", "4a", 0, 0, 0], ["Na", "4e", 0, 0.0799, 0.25], ["Na", "8f", 0.1183, 0.3535, 0.5753], ["Na", "8f", 0.232, 0.2203, 0.8616], ["Si", "8f", 0.1553, 0.421, 0.36], ["S", "4e", 0, 0.5341, 0.25], ["S", "8f", 0.0553, 0.2493, 0.3932], ["S", "8f", 0.1402, 0.1203, 0.6791], ["S", "8f", 0.1949, 0.4391, 0.9687]], "relaxed_in": "r²SCAN", "starting_structure": "a guess, made by putting other elements into another crystal's structure, and relaxing or resizing it with learned potentials"}, "ground_state": {"method": "r²SCAN", "program": "dft", "energy_above_hull_meV_per_atom": 0, "magnetic_order": "none"}, "notes_on_the_results": {"notes": ["Without the coupling, neither edge is a threefold level that lies clear of the other bands, so no split-off energy is given."]}, "run_times": {"this_property": ["r²SCAN+SOC single point with band energies (30 atoms, 18 k-points, with a search for the band edges over many further k-points): 21 s on 16 vCPUs (Intel Xeon)."]}}